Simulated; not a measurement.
{"formula": "PdPtGe2", "space_group": "P2_1/m", "property": "plasma frequency and Fermi velocity", "method": {"name": "r²SCAN", "program": "The DFT code and BoltzTraP2 26.3.1", "known_error": "In our tests on 28 metals, its plasma frequencies missed the measured ones by 13% in the median and were mostly too high, most of all in the magnets Fe and FeSn, at 1.7 and 2.6 times the measured."}, "notes": ["BoltzTraP2 interpolated the bands from 1134 irreducible k-points. The sums over the Fermi surface are at 300 K, without spin–orbit coupling. The plasma frequency is Drude's, unscreened. All electrons are taken to have one mean free path λ, which isn't calculated. Correlations that make electrons heavier are left out."], "structure": {"cell": {"a": 5.767, "b": 3.658, "c": 6.185, "beta": 90.17}, "sites": [["Pd", "2e", 0.0009, 0.25, 0.1909], ["Pt", "2e", 0.501, 0.25, 0.3047], ["Ge", "2e", 0.1904, 0.25, 0.5835], ["Ge", "2e", 0.6856, 0.25, 0.9161]], "relaxed_in": "r²SCAN", "starting_structure": "a calculated one from the Open Quantum Materials Database"}, "values": {"plasma_frequency_eV": 4.74, "rms_fermi_velocity_1e5_m_per_s": 7.35, "resistivity_times_mean_free_path_1e-16_ohm_m2": 17.0, "lowest_plasma_frequency_eV": 4.15, "highest_plasma_frequency_eV": 5.16, "resistivity_times_mean_free_path_along_best_axis_1e-16_ohm_m2": 14.6, "resistivity_times_mean_free_path_along_worst_axis_1e-16_ohm_m2": 22.0}, "ground_state": {"method": "r²SCAN", "program": "dft", "energy_above_hull_meV_per_atom": 0, "magnetic_order": "none"}, "notes_on_the_results": {"notes": ["The plasma frequency is 5.16 eV along b, 4.85 along a and 4.15 along c, with a root mean square of 4.74. On their own k-mesh, these sums have 0.26 states per eV and atom at the Fermi level.", "The resistivity times λ is 14.6 × 10⁻¹⁶ Ω m² along b, 15.9 at 3° from a and 22.0 at 3° from the normal to the ab plane, with a harmonic mean of 17.0."]}, "run_times": {"this_property": ["r²SCAN single point with band energies, 5 runs (8 atoms, 350 k-points): from 9 s (bands at 430 k-points) to 22 s (bands at 1,134 k-points) on 16 vCPUs (AMD EPYC), summing to 71 s.", "BoltzTraP2, band interpolation and Boltzmann transport, 3 runs (8 atoms, 4 bands): from 6 s (155 irreducible k-points) to 10 s (1,134 irreducible k-points) on 4 vCPUs (Intel Xeon), summing to 25 s.", "Together these used 21 vCPU-minutes."]}}